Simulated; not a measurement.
{"material": "amorphous B₄₂H₂₃Si₂₃N₁₂ at 1.703 g/cm³", "nominal_atomic_percent": {"B": 42.0, "H": 23.0, "N": 12.0, "Si": 23.0}, "how_its_cells_were_made": "Learned potentials (NEPs) cooled 6 melts of about 118 atoms (starting temperature 2500 to 2800 K) at 5.4 to 24 K/ps, at the stated density. Of several coolings of each, the amorphous one of lowest energy was annealed by the learned potential PET-MAD. The amorphous ones were 6 from NEP89. VASP, in r²SCAN+rVV10 without spin, then relaxed each glass's atoms at 0 K. Springs hindered gas molecules from forming while it was hot. The density is an input. So fast a quench leaves far more dangling bonds than a real film has, and the composition may really crystallise or unmix.", "cells": 6, "density": {"method": "It's an input.", "g_per_cm3": 1.7}, "pressure": {"method": "The static pressure at that density, in r²SCAN+rVV10 by our DFT code.", "known_error": "It was within 1.5 GPa of VASP's in 19 films. It depends on the quench, and isn't a prediction of a deposited film's stress.", "gpa": -1.5}, "thermal_conductivity": {"method": "Calculated by the harmonic theory of Allen and Feldman, in r²SCAN+rVV10 without spin, by our plane-wave PAW DFT code. That relaxed each cell's atoms again at its volume, to 0.003 eV/Å, and found its force constants by perturbation theory, at 500 eV and the k-point (¼, ¼, ¼). They were interpolated to 4×4×4 wavevectors. The long-ranged forces of the Born charges are left out in every cell, and the levels there are smeared by 0.05 eV. A mode's diffusivity sums its couplings to the others by the heat flux, and we gave that sum's delta function a Gaussian's standard deviation of 1.6 to 1.9 meV, which is four spacings of the lower half of the modes. The modes have Bose–Einstein statistics, and the structure is frozen at every temperature. Anharmonicity, the long free paths of sound waves, any electrons' heat and a film's interfaces are left out.", "known_error": "It failed its check, and can read far too low. For 17 films of silicon nitride, silicon and carbon at room temperature, it gave a median 0.7 of the measured value, and 0.4 to 1.0 for eight in ten. It told them apart no better than one constant does. Hydrogenated silicon came out at a third of the measured value, and a bulk diamond-like carbon at under a tenth. Three carbon films read 0.8 to 1.5 at room temperature, and 0.4 to 0.9 at 100 K.", "numerical_tests": "In tests on ten networks' cells, more k-points moved the value at 300 K by 1% or less, and the Born charges' forces by up to 3%. Twice the atoms raised silicon's by 11%. VASP's force constants, with our own sum, agreed within about 1% in one cell.", "at_300_k_w_per_m_k": 0.533, "its_standard_error_over_the_cells": 0.02, "by_cell_at_300_k_w_per_m_k": {"1": 0.504, "2": 0.572, "3": 0.561, "4": 0.542, "5": 0.471, "6": 0.547}, "thermal_diffusivity_at_300_k_mm2_per_s": 0.321, "by_temperature_w_per_m_k": {"100 K": 0.278, "150 K": 0.382, "200 K": 0.451, "250 K": 0.499, "300 K": 0.533, "400 K": 0.577, "500 K": 0.603, "600 K": 0.619}, "notes_on_the_results": {"cautions": ["Cell 3: Its response to a field was very uneven, or off by over 10% by the program's estimate, so it was run again without the field.", "Cell 4: Its response to a field was very uneven, or off by over 10% by the program's estimate, so it was run again without the field.", "Cell 5: Its response to a field was very uneven, or off by over 10% by the program's estimate, so it was run again without the field."]}}, "minimum_thermal_conductivity": {"method": "Cahill and Pohl's formula, for comparison, with the speeds of sound from Voigt's averages of VASP's r²SCAN+rVV10 elastic constants. For those a learned potential proposed how the ions follow a strain.", "known_error": "For 17 films, the value at 300 K was a median 0.75 of the measured one, and 0.55 to 1.5 for eight in ten. It told them apart no better than one constant does.", "longitudinal_and_transverse_speeds_km_per_s": [7.21, 4.32], "at_300_k_w_per_m_k": 1.3, "at_high_temperature_w_per_m_k": 1.6}, "thermodynamics": {"method": "Our harmonic sums over the same r²SCAN+rVV10 modes of our DFT code, at constant volume.", "known_error": "They weren't checked against measurements. They leave out anharmonicity, expansion, the glass transition and the configurational entropy.", "heat_capacity_j_per_g_k": {"100 K": 0.277, "150 K": 0.469, "200 K": 0.655, "250 K": 0.826, "300 K": 0.975, "400 K": 1.2, "500 K": 1.36, "600 K": 1.48}, "vibrational_entropy_at_300_k_j_per_k_and_mole_of_atoms": 10.3, "zero_point_energy_mev_per_atom": 140.0}, "vibrations": {"method": "Our sums over the same harmonic r²SCAN+rVV10 modes and Allen–Feldman diffusivities of our DFT code, with the cells pooled. A participation ratio is 1 where all atoms share a mode's energy equally.", "known_error": "They weren't checked against measurements. In four cells of various glasses, VASP's wavenumbers agreed within about 5 cm⁻¹ (root mean square). So small a cell describes the lowest band poorly, and overstates a localised mode's participation ratio.", "columns": ["per cent of the modes", "their mean diffusivity in mm²/s", "per cent of the conductivity at 300 K", "their mean participation ratio at Γ"], "by_wavenumber_per_cm": {"0 to 200": [11.6, 0.7, 48.6, 0.28], "200 to 400": [17.8, 0.38, 35.6, 0.28], "400 to 600": [17.1, 0.149, 10.3, 0.23], "600 to 800": [18.2, 0.075, 3.7, 0.18], "800 to 1000": [17.4, 0.054, 1.5, 0.14], "1000 to 1200": [5.9, 0.031, 0.2, 0.07], "1200 to 1400": [3.3, 0.054, 0.1, 0.07], "1400 to 1600": [0.9, 0.035, 0.0, 0.06], "1600 to 1800": [0.1, 0.006, 0.0, 0.01], "1800 to 2000": [0.2, 0.005, 0.0, 0.01], "2000 to 2200": [0.9, 0.001, 0.0, 0.01], "2200 to 2400": [0.4, 0.0, 0.0, 0.01], "2400 to 2600": [2.5, 0.002, 0.0, 0.01], "2600 to 2800": [2.9, 0.003, 0.0, 0.01], "3400 to 3600": [0.4, 0.0, 0.0, 0.01]}}, "run_times": ["r²SCAN+rVV10 relaxation, perturbation theory and Allen–Feldman sums in our DFT code, 6 runs (117 to 122 atoms): 545 to 633 s each on 16 vCPUs (AMD EPYC).", "r²SCAN+rVV10 relaxation, perturbation theory with a field and Allen–Feldman sums in our DFT code, 3 runs (117 to 119 atoms): 699 to 798 s each on 16 vCPUs (AMD EPYC)."]}